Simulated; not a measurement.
{"formula": "MnVF5·2H2O", "space_group": "Imma", "property": "electric field gradients and quadrupole couplings", "method": {"name": "r²SCAN+U (U = 1.7 eV on Mn and 1 eV on V)", "program": "dft", "known_error": "In our tests on 74 crystals, none a known magnet or with a U, 83 quadrupole couplings lay typically 10% from the measured ones, but small ones can be far off, and in four salts with nearly degenerate d orbitals Fe's Mössbauer splittings were mostly 1.6 to 3 times too large."}, "notes": ["The gradients are for atoms at rest. Vzz is the tensor's principal value of largest size. A coupling is the size of eQVzz/h, for the isotope's tabulated quadrupole moment Q (Stone, IAEA, INDC(NDS)-0833, 2021). A site's number counts its element's sites in the structure's order.", "The gradients are those of the magnetic state, whose order, uneven filling of the orbitals or slight distortion can give a site a gradient or an asymmetry that the structure's symmetry forbids. Where it makes a site's atoms differ, the largest is given. An NQR line leaves out the hyperfine field of that order, which would split it.", "Our tests had no ²H. Where water or a CH₃, NH₃ or NH₄ group turns, a measured coupling is an average, and can be far smaller.", "The remaining notes are on the crystal's structure and ground state.", "In our tests on five chlorides and bromides, the gap in r²SCAN with a U was up to 1.5 eV too narrow. We have tested no fluoride, whose gap may be several eV too narrow.", "r²SCAN+U can choose the wrong magnetic order, or give one to a crystal that really has none."], "caution": "The crystal's structure or ground state is in some doubt; see the notes after the results.", "structure": {"cell": {"a": 7.666, "b": 10.916, "c": 6.574}, "sites": [["Mn", "4a", 0, 0, 0], ["V", "4c", 0.25, 0.25, 0.25], ["O", "8h", 0, 0.0695, 0.6946], ["H", "16j", 0.1011, 0.0917, 0.6135], ["F", "4e", 0, 0.25, 0.3292], ["F", "16j", 0.2103, 0.1248, 0.0497]], "relaxed_in": "r²SCAN+U (U = 1.7 eV on Mn and 1 eV on V)", "starting_structure": "a calculated one from the Materials Project"}, "values": {"sites": {"Mn": {"Vzz_1e21_V_per_m2": -2.92, "asymmetry": 0.7, "isotope": "55Mn", "quadrupole_coupling_size_MHz": 23.3, "highest_NQR_line_MHz": 6.48}, "V": {"Vzz_1e21_V_per_m2": -9.42, "asymmetry": 0.07, "Vzz_axis": "towards a neighbouring F", "isotope": "51V", "quadrupole_coupling_size_MHz": 11.8, "highest_NQR_line_MHz": 2.54}, "O": {"Vzz_1e21_V_per_m2": -15.9, "asymmetry": 0.61, "isotope": "17O", "quadrupole_coupling_size_MHz": 9.86, "highest_NQR_line_MHz": 2.78}, "H": {"Vzz_1e21_V_per_m2": 3.79, "asymmetry": 0.14, "isotope": "2H", "quadrupole_coupling_size_MHz": 0.262, "highest_NQR_line_MHz": 0.205}, "F1": {"Vzz_1e21_V_per_m2": 9.76, "asymmetry": 0.17}, "F2": {"Vzz_1e21_V_per_m2": 6.34, "asymmetry": 0.46}}}, "ground_state": {"method": "r²SCAN+U", "program": "dft", "energy_above_hull_meV_per_atom": 0, "magnetic_order": "antiferromagnetic", "kind_of_order_is_decided_in_this_method": false}, "notes_on_the_results": {"notes": ["Among the atoms of V, Vzz lies along 2 different directions.", "By Löwdin's projections, V's d orbitals hold 3.07 electrons, and dxy + dx²−y² − (dxz + dyz)/2 − dz² is −0.75, with z along the axis of Vzz. These counts move charge from anions to cations, so they compare only between sites with like neighbours, and to about 0.03 electron. A positive imbalance makes Vzz more positive, but uneven p orbitals, which aren't counted, often outweigh it.", "The remaining notes are on the crystal's structure and ground state.", "The magnetic order is undecided, since the lowest states are too close to rank with confidence.", "The gap depends on the order: in r²SCAN+U and on the same k-points, another state, with a net moment of 5.0 μB per formula unit, has a gap that is 0.05 eV narrower.", "The electrons with a U may settle in several states, and this is the lowest that a search found in this cell."]}, "run_times": {"this_property": ["r²SCAN+U single point with electric field gradients (26 atoms, 144 k-points, spin-polarised): 65 s on 16 vCPUs (AMD EPYC).", "r²SCAN+U single point (26 atoms, 144 k-points, spin-polarised): 70 s on 16 vCPUs (AMD EPYC).", "Together these used 36 vCPU-minutes."]}}